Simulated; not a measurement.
{"formula": "Sr4Al6WO16", "space_group": "I-43m", "property": "effective masses", "method": {"name": "r²SCAN without spin–orbit coupling or phonons, as the bare bands' conductivity masses, averaged over each edge's carriers at 300 K", "program": "The DFT code and BoltzTraP2 26.3.1", "known_error": "In our tests against HSE06 with spin–orbit coupling, r²SCAN's mean masses were 8% off for the electrons of 12 semiconductors and 13% off for the holes of nine, which were mostly too light."}, "notes": ["The distance to the next band is the least at one k-point, among the states within 0.1 eV of the edge.", "The remaining notes are on the crystal's structure and ground state.", "In a wide-gap oxide of Ti, V, Nb, Ta, Mo or W, the gap in r²SCAN is typically 0 to 15% below the measured edge of absorption, by our tests."], "structure": {"cell": {"a": 9.532}, "sites": [["Sr", "8c", 0.2467, 0.2467, 0.2467], ["Al", "12d", 0.25, 0.5, 0], ["W", "2a", 0, 0, 0], ["O", "8c", 0.3927, 0.3927, 0.3927], ["O", "24g", 0.1582, 0.1582, 0.4953]], "relaxed_in": "r²SCAN", "starting_structure": "a calculated one from the Materials Project"}, "values": {"electron_mass_mₑ": 0.57, "electron_density_of_states_mass_mₑ": 0.56, "effective_density_of_conduction_states_at_300_K_per_cm3": 1.1e+19, "conduction_bottom_at": "Γ", "distance_to_the_next_conduction_band_eV": 0.52, "hole_mass_mₑ": 2.2, "hole_density_of_states_mass_mₑ": 2.0, "effective_density_of_valence_states_at_300_K_per_cm3": 7.3e+19, "valence_top_at": "Γ", "distance_to_the_next_valence_band_eV": 0.42}, "ground_state": {"method": "r²SCAN", "program": "dft", "energy_above_hull_meV_per_atom": 21, "magnetic_order": "none"}, "run_times": {"this_property": ["r²SCAN single point with band energies (27 atoms, 3×3×3 k-mesh, bands at 10 k-points): 18 s on 4 vCPUs (AMD EPYC).", "r²SCAN single point with band energies, 4 runs (27 atoms, 3×3×3 k-mesh): from 9 s (bands at 33 k-points) to 67 s (bands at 320 k-points) on 16 vCPUs (AMD EPYC), summing to 2.7 min.", "BoltzTraP2, band interpolation and Boltzmann transport (27 atoms, 4 bands, 78 irreducible k-points): 3 s on 4 vCPUs (AMD EPYC).", "Together these used 45 vCPU-minutes."]}}